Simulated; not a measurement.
{"formula": "LuCu4Al", "space_group": "Cmmm", "property": "Bader charges", "method": {"name": "r²SCAN, with Bader's analysis of the density", "program": "our DFT code", "known_error": "In our tests on over 100 crystals, our DFT code's and VASP's mean charges of an element differed by 0.01 e in the median, and by about 0.3 e at most, in perchlorates, where our DFT code's match a calculation with all the electrons."}, "notes": ["Sites are numbered by element in the order of the structure's list, and are given only where an element's atoms differ by 0.05 e or more.", "A Bader charge is not an oxidation state: in a salt it's usually smaller, and in an alloy it also counts how the atoms share the space.", "Our own script averages the atoms' charges, and gives any maximum of the density on a bond between two like atoms of a non-metal or metalloid to those atoms.", "Electrons between the atoms, as in an electride, count as an atom's unless the density has a maximum there."], "structure": {"cell": {"a": 5.009, "b": 8.556, "c": 4.096}, "sites": [["Lu", "2a", 0, 0, 0], ["Cu", "4f", 0.25, 0.25, 0.5], ["Cu", "4i", 0, 0.3325, 0], ["Al", "2c", 0.5, 0, 0.5]], "relaxed_in": "r²SCAN", "starting_structure": "a calculated one, made by putting other elements into a structure from the Materials Project or the Crystallography Open Database and relaxing it with the learned potential PET-OMat"}, "values": {"mean_charges_e": {"Lu": 1.67, "Cu": -0.76, "Al": 1.36}, "charges_of_unlike_sites_e": {"Cu1": -0.71, "Cu2": -0.8}, "mean_basin_volumes_Å3": {"Lu": 14.9, "Cu": 15.9, "Al": 9.4}}, "ground_state": {"method": "r²SCAN", "program": "our DFT code", "energy_above_hull_meV_per_atom": 0, "magnetic_order": "none"}, "run_times": {"this_property": ["Our DFT code, r²SCAN single point with Bader charges (6 atoms, 1,000 k-points): 45 s on 4 vCPUs (Intel Xeon)."]}}